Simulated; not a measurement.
{"material": "amorphous Be₀.₉Ge₀.₁O₁.₁ on 4H-SiC", "family": "amorphous insulators on GaN and silicon carbide", "design": {"channel": "4H-SiC", "host": "Be", "guest": "Ge", "share": 0.1, "nitrogen": 0}, "what": "one periodic stack of amorphous Be₀.₉Ge₀.₁O₁.₁ and 4H-SiC(0001), with two interfaces", "formula": "Be58C120Ge6H24O82Si120", "method": "Quenched from the melt with the learned potential PET-MAD, and partly relaxed in r²SCAN with the channel's inner planes held. The barriers use this stack's line-up, HSE06 edges for the channel, and dielectric-dependent PBE0 edges for the vibrating glass. The channel is two mirrored halves, whose backs are capped with hydrogen and face each other across a gap.", "check_against_measurements": {"summary": "Barriers for holes were compared with 18 photoemission values from three groups, mostly of simple oxides on GaN. A change of insulator within one group's values was 0.63 eV off, against 1.03 eV for predicting no change, but among the metal oxides alone it was hardly better than predicting no change. Barriers for electrons failed the same check (1.6 eV off, no better than no change), and oxynitrides, the interface's own dipole and the other properties are unchecked.", "properties": {"barrier for holes": {"bar": "missed, with an error in a change of 0.63 eV, where 0.5 was allowed and predicting no change gives 1.03", "least_change_taken_as_resolved": "0.65 eV"}}, "failed": {"barrier for electrons": "an error in a change of 1.63 eV, against a bar of 0.50 and 1.60 for predicting no change"}}, "known_limit": "Against 12 measured cases on GaN and SiC, ten of this method's conduction edges were within about 0.8 eV, as often high as low. MgO's was about 3 eV too low, and that of an oxide of Al and Ti 1.5 eV too high. So a change in the barrier for electrons between insulators was no better than predicting none.", "caveats": ["By our own rule, a cell is partly crystallised if its cations' strongest Bragg peak is over half a perfect crystal's. Glassy ones have 0.15 to 0.4 of it, and some lie between.", "The hybrid's gaps of these glasses can miss those of real films by about 2 eV either way. Silica's is 9.9 eV against a measured 8.9 (Afanas'ev and Stesmans, 2000), and MgO's barriers on GaN are 2.3 eV for holes and 0.1 for electrons, against a measured 1.2 and 2.8 (Supardan and colleagues, 2019)."], "quench_ps": 15.0, "partly_crystallised": false, "strongest_bragg_peak_of_the_cations": 0.161, "barriers_ev": {"electrons": 1.194, "holes": 3.065}, "r2scan_gap_at_one_k_point_ev": 2.786, "largest_force_left_ev_angstrom": 0.078, "structure_from_learned_potential": {"lattice_angstrom": [[9.228, 5.328, 0.0], [-9.228, 5.328, 0.0], [0.0, 0.0, 43.523]], "sites_fractional": [["Si", 0.0006, 0.5084, 0.6277], ["Si", 0.1626, 0.8348, 0.6289], ["Si", 0.9926, 0.9975, 0.6297], ["Si", 0.1602, 0.3338, 0.6304], ["Si", 0.3335, 0.6728, 0.6304], ["Si", 0.3259, 0.1634, 0.6309], ["Si", 0.4991, 0.4979, 0.6315], ["Si", 0.667, 0.8411, 0.6304], ["Si", 0.5063, 0.0086, 0.6307], ["Si", 0.6661, 0.3351, 0.6289], ["Si", 0.8297, 0.6657, 0.6292], ["Si", 0.8368, 0.18, 0.629], ["C", 0.1677, 0.6719, 0.6145], ["C", 0.3335, 0.001, 0.6163], ["C", 0.1615, 0.1666, 0.6161], ["C", 0.3326, 0.5008, 0.6175], ["C", 0.5007, 0.8387, 0.6158], ["C", 0.496, 0.3314, 0.6161], ["C", 0.6634, 0.6683, 0.6165], ["C", 0.8334, 0.0076, 0.6155], ["C", 0.6678, 0.1712, 0.6143], ["C", 0.831, 0.5016, 0.6141], ["C", 0.9954, 0.8334, 0.6144], ["C", 0.002, 0.3414, 0.6139], ["Si", 0.167, 0.6677, 0.5715], ["Si", 0.3336, 0.0001, 0.5724], ["Si", 0.1657, 0.1667, 0.5723], ["Si", 0.3334, 0.5, 0.5728], ["Si", 0.5001, 0.8345, 0.5723], ["Si", 0.4989, 0.3327, 0.5723], ["Si", 0.6658, 0.6667, 0.5724], ["Si", 0.8335, 0.0015, 0.572], ["Si", 0.6667, 0.1672, 0.5715], ["Si", 0.8328, 0.5001, 0.5713], ["Si", 0.9988, 0.8331, 0.5716], ["Si", 0.0004, 0.3345, 0.5713], ["C", 0.1667, 0.5, 0.5575], ["C", 0.3333, 0.8333, 0.5575], ["C", 0.1667, 1.0, 0.5575], ["C", 0.3333, 0.3333, 0.5575], ["C", 0.5, 0.6667, 0.5575], ["C", 0.5, 0.1667, 0.5575], ["C", 0.6667, 0.5, 0.5575], ["C", 0.8333, 0.8333, 0.5575], ["C", 0.6667, 1.0, 0.5575], ["C", 0.8333, 0.3333, 0.5575], ["C", 0.0, 0.6667, 0.5575], ["C", 0.0, 0.1667, 0.5575], ["Si", 0.1667, 0.5, 0.5139], ["Si", 0.3333, 0.8333, 0.5139], ["Si", 0.1667, 1.0, 0.5139], ["Si", 0.3333, 0.3333, 0.5139], ["Si", 0.5, 0.6667, 0.5139], ["Si", 0.5, 0.1667, 0.5139], ["Si", 0.6667, 0.5, 0.5139], ["Si", 0.8333, 0.8333, 0.5139], ["Si", 0.6667, 1.0, 0.5139], ["Si", 0.8333, 0.3333, 0.5139], ["Si", 0.0, 0.6667, 0.5139], ["Si", 0.0, 0.1667, 0.5139], ["C", 0.1667, 0.6667, 0.4995], ["C", 0.3333, 0.0, 0.4995], ["C", 0.1667, 0.1667, 0.4995], ["C", 0.3333, 0.5, 0.4995], ["C", 0.5, 0.8333, 0.4995], ["C", 0.5, 0.3333, 0.4995], ["C", 0.6667, 0.6667, 0.4995], ["C", 0.8333, 0.0, 0.4995], ["C", 0.6667, 0.1667, 0.4995], ["C", 0.8333, 0.5, 0.4995], ["C", 0.0, 0.8333, 0.4995], ["C", 0.0, 0.3333, 0.4995], ["Si", 0.1667, 0.6667, 0.4561], ["Si", 0.3333, 0.0, 0.4561], ["Si", 0.1667, 0.1667, 0.4561], ["Si", 0.3333, 0.5, 0.4561], ["Si", 0.5, 0.8333, 0.4561], ["Si", 0.5, 0.3333, 0.4561], ["Si", 0.6667, 0.6667, 0.4561], ["Si", 0.8333, 0.0, 0.4561], ["Si", 0.6667, 0.1667, 0.4561], ["Si", 0.8333, 0.5, 0.4561], ["Si", 0.0, 0.8333, 0.4561], ["Si", 0.0, 0.3333, 0.4561], ["C", 1.0, 0.5, 0.4418], ["C", 0.1667, 0.8333, 0.4418], ["C", 0.0, 0.0, 0.4418], ["C", 0.1667, 0.3333, 0.4418], ["C", 0.3333, 0.6667, 0.4418], ["C", 0.3333, 0.1667, 0.4418], ["C", 0.5, 0.5, 0.4418], ["C", 0.6667, 0.8333, 0.4418], ["C", 0.5, 1.0, 0.4418], ["C", 0.6667, 0.3333, 0.4418], ["C", 0.8333, 0.6667, 0.4418], ["C", 0.8333, 0.1667, 0.4418], ["Si", 1.0, 0.5, 0.3982], ["Si", 0.1667, 0.8333, 0.3982], ["Si", 0.0, 0.0, 0.3982], ["Si", 0.1667, 0.3333, 0.3982], ["Si", 0.3333, 0.6667, 0.3982], ["Si", 0.3333, 0.1667, 0.3982], ["Si", 0.5, 0.5, 0.3982], ["Si", 0.6667, 0.8333, 0.3982], ["Si", 0.5, 1.0, 0.3982], ["Si", 0.6667, 0.3333, 0.3982], ["Si", 0.8333, 0.6667, 0.3982], ["Si", 0.8333, 0.1667, 0.3982], ["C", 0.1667, 0.6667, 0.3838], ["C", 0.3333, 0.0, 0.3838], ["C", 0.1667, 0.1667, 0.3838], ["C", 0.3333, 0.5, 0.3838], ["C", 0.5, 0.8333, 0.3838], ["C", 0.5, 0.3333, 0.3838], ["C", 0.6667, 0.6667, 0.3838], ["C", 0.8333, 0.0, 0.3838], ["C", 0.6667, 0.1667, 0.3838], ["C", 0.8333, 0.5, 0.3838], ["C", 0.0, 0.8333, 0.3838], ["C", 0.0, 0.3333, 0.3838], ["H", 0.1667, 0.6667, 0.3592], ["H", 0.3333, 0.0, 0.3592], ["H", 0.1667, 0.1667, 0.3592], ["H", 0.3333, 0.5, 0.3592], ["H", 0.5, 0.8333, 0.3592], ["H", 0.5, 0.3333, 0.3592], ["H", 0.6667, 0.6667, 0.3592], ["H", 0.8333, 0.0, 0.3592], ["H", 0.6667, 0.1667, 0.3592], ["H", 0.8333, 0.5, 0.3592], ["H", 0.0, 0.8333, 0.3592], ["H", 0.0, 0.3333, 0.3592], ["Si", 0.009, 0.5016, 0.0009], ["Si", 0.1667, 0.8276, 0.0009], ["Si", 0.9927, 0.9964, 0.9992], ["Si", 0.168, 0.3333, 0.0014], ["Si", 0.3385, 0.6702, 0.0015], ["Si", 0.3338, 0.1685, 0.9999], ["Si", 0.4961, 0.4976, 1.0], ["Si", 0.6667, 0.8361, 0.9996], ["Si", 0.4996, 0.996, 0.9971], ["Si", 0.6673, 0.3371, 0.9988], ["Si", 0.8314, 0.6651, 0.0002], ["Si", 0.8369, 0.1739, 0.9993], ["C", 0.1705, 0.6667, 0.0163], ["C", 0.3341, 0.0001, 0.0127], ["C", 0.1641, 0.1633, 0.0138], ["C", 0.3339, 0.5002, 0.0148], ["C", 0.503, 0.8357, 0.0151], ["C", 0.5005, 0.3339, 0.0149], ["C", 0.6646, 0.6666, 0.014], ["C", 0.8321, 0.0031, 0.014], ["C", 0.6657, 0.1677, 0.0121], ["C", 0.8375, 0.5004, 0.0138], ["C", 0.9995, 0.8327, 0.0135], ["C", 0.0022, 0.3336, 0.0156], ["Si", 0.1673, 0.6666, 0.0586], ["Si", 0.334, 0.0002, 0.0571], ["Si", 0.1659, 0.1656, 0.0577], ["Si", 0.3337, 0.5002, 0.0581], ["Si", 0.5009, 0.8342, 0.0579], ["Si", 0.5003, 0.3335, 0.0579], ["Si", 0.6658, 0.6665, 0.0576], ["Si", 0.833, 0.0008, 0.0576], ["Si", 0.6662, 0.1667, 0.0568], ["Si", 0.834, 0.4999, 0.0575], ["Si", 0.9998, 0.8332, 0.0575], ["Si", 0.0002, 0.3332, 0.0584], ["C", 0.1667, 0.5, 0.0722], ["C", 0.3333, 0.8333, 0.0722], ["C", 0.1667, 1.0, 0.0722], ["C", 0.3333, 0.3333, 0.0722], ["C", 0.5, 0.6667, 0.0722], ["C", 0.5, 0.1667, 0.0722], ["C", 0.6667, 0.5, 0.0722], ["C", 0.8333, 0.8333, 0.0722], ["C", 0.6667, 1.0, 0.0722], ["C", 0.8333, 0.3333, 0.0722], ["C", 0.0, 0.6667, 0.0722], ["C", 0.0, 0.1667, 0.0722], ["Si", 0.1667, 0.5, 0.1157], ["Si", 0.3333, 0.8333, 0.1157], ["Si", 0.1667, 1.0, 0.1157], ["Si", 0.3333, 0.3333, 0.1157], ["Si", 0.5, 0.6667, 0.1157], ["Si", 0.5, 0.1667, 0.1157], ["Si", 0.6667, 0.5, 0.1157], ["Si", 0.8333, 0.8333, 0.1157], ["Si", 0.6667, 1.0, 0.1157], ["Si", 0.8333, 0.3333, 0.1157], ["Si", 0.0, 0.6667, 0.1157], ["Si", 0.0, 0.1667, 0.1157], ["C", 0.1667, 0.6667, 0.1302], ["C", 0.3333, 0.0, 0.1302], ["C", 0.1667, 0.1667, 0.1302], ["C", 0.3333, 0.5, 0.1302], ["C", 0.5, 0.8333, 0.1302], ["C", 0.5, 0.3333, 0.1302], ["C", 0.6667, 0.6667, 0.1302], ["C", 0.8333, 0.0, 0.1302], ["C", 0.6667, 0.1667, 0.1302], ["C", 0.8333, 0.5, 0.1302], ["C", 0.0, 0.8333, 0.1302], ["C", 0.0, 0.3333, 0.1302], ["Si", 0.1667, 0.6667, 0.1736], ["Si", 0.3333, 0.0, 0.1736], ["Si", 0.1667, 0.1667, 0.1736], ["Si", 0.3333, 0.5, 0.1736], ["Si", 0.5, 0.8333, 0.1736], ["Si", 0.5, 0.3333, 0.1736], ["Si", 0.6667, 0.6667, 0.1736], ["Si", 0.8333, 0.0, 0.1736], ["Si", 0.6667, 0.1667, 0.1736], ["Si", 0.8333, 0.5, 0.1736], ["Si", 0.0, 0.8333, 0.1736], ["Si", 0.0, 0.3333, 0.1736], ["C", 1.0, 0.5, 0.1879], ["C", 0.1667, 0.8333, 0.1879], ["C", 0.0, 0.0, 0.1879], ["C", 0.1667, 0.3333, 0.1879], ["C", 0.3333, 0.6667, 0.1879], ["C", 0.3333, 0.1667, 0.1879], ["C", 0.5, 0.5, 0.1879], ["C", 0.6667, 0.8333, 0.1879], ["C", 0.5, 1.0, 0.1879], ["C", 0.6667, 0.3333, 0.1879], ["C", 0.8333, 0.6667, 0.1879], ["C", 0.8333, 0.1667, 0.1879], ["Si", 1.0, 0.5, 0.2314], ["Si", 0.1667, 0.8333, 0.2314], ["Si", 0.0, 0.0, 0.2314], ["Si", 0.1667, 0.3333, 0.2314], ["Si", 0.3333, 0.6667, 0.2314], ["Si", 0.3333, 0.1667, 0.2314], ["Si", 0.5, 0.5, 0.2314], ["Si", 0.6667, 0.8333, 0.2314], ["Si", 0.5, 1.0, 0.2314], ["Si", 0.6667, 0.3333, 0.2314], ["Si", 0.8333, 0.6667, 0.2314], ["Si", 0.8333, 0.1667, 0.2314], ["C", 0.1667, 0.6667, 0.2459], ["C", 0.3333, 0.0, 0.2459], ["C", 0.1667, 0.1667, 0.2459], ["C", 0.3333, 0.5, 0.2459], ["C", 0.5, 0.8333, 0.2459], ["C", 0.5, 0.3333, 0.2459], ["C", 0.6667, 0.6667, 0.2459], ["C", 0.8333, 0.0, 0.2459], ["C", 0.6667, 0.1667, 0.2459], ["C", 0.8333, 0.5, 0.2459], ["C", 0.0, 0.8333, 0.2459], ["C", 0.0, 0.3333, 0.2459], ["H", 0.1667, 0.6667, 0.2705], ["H", 0.3333, 0.0, 0.2705], ["H", 0.1667, 0.1667, 0.2705], ["H", 0.3333, 0.5, 0.2705], ["H", 0.5, 0.8333, 0.2705], ["H", 0.5, 0.3333, 0.2705], ["H", 0.6667, 0.6667, 0.2705], ["H", 0.8333, 0.0, 0.2705], ["H", 0.6667, 0.1667, 0.2705], ["H", 0.8333, 0.5, 0.2705], ["H", 0.0, 0.8333, 0.2705], ["H", 0.0, 0.3333, 0.2705], ["O", 0.6554, 0.0986, 0.8015], ["O", 0.7807, 0.7742, 0.9134], ["O", 0.1729, 0.0238, 0.7147], ["Be", 0.8659, 0.3952, 0.7815], ["Be", 0.6006, 0.2204, 0.7324], ["O", 0.1977, 0.6586, 0.915], ["Be", 0.3203, 0.1605, 0.7045], ["O", 0.2854, 0.3224, 0.7141], ["O", 0.0431, 0.3924, 0.7148], ["Be", 0.8944, 0.2527, 0.7297], ["Ge", 0.3286, 0.8239, 0.7513], ["O", 0.6716, 0.3393, 0.6671], ["O", 0.2658, 0.9394, 0.7642], ["O", 0.8391, 0.4019, 0.8171], ["O", 0.0014, 0.0552, 0.907], ["O", 0.1675, 0.6575, 0.7433], ["O", 0.0077, 0.916, 0.7622], ["Be", 0.0076, 0.6311, 0.7408], ["Be", 0.3871, 0.1229, 0.9347], ["Be", 0.1883, 0.6527, 0.9501], ["Be", 0.6157, 0.7029, 0.7272], ["Be", 0.4832, 0.3009, 0.7769], ["O", 0.9801, 0.701, 0.714], ["O", 0.25, 0.2698, 0.9127], ["O", 0.593, 0.6942, 0.7621], ["Ge", 0.9791, 0.057, 0.7535], ["Be", 0.7301, 0.4629, 0.7457], ["O", 0.5866, 0.6257, 0.8695], ["Be", 0.1671, 0.0904, 0.9115], ["Be", 0.9868, 0.5569, 0.839], ["Be", 0.3127, 0.3257, 0.9471], ["Be", 0.589, 0.1878, 0.889], ["O", 0.6946, 0.5162, 0.916], ["Be", 0.2937, 0.0144, 0.8004], ["O", 0.9643, 0.9758, 0.9617], ["Be", 0.4142, 0.473, 0.6985], ["Be", 0.8182, 0.8923, 0.6854], ["Be", 0.2735, 0.3417, 0.7526], ["Be", 0.4902, 0.0417, 0.8515], ["Be", 0.7945, 0.9998, 0.8482], ["Be", 0.4594, 0.5572, 0.775], ["O", 0.9641, 0.1396, 0.7195], ["Ge", 0.8315, 0.9391, 0.9318], ["Be", 0.672, 0.6288, 0.8983], ["Be", 0.7041, 0.2107, 0.6819], ["Be", 0.8497, 0.6738, 0.9276], ["O", 0.9938, 0.5144, 0.8729], ["Be", 0.2284, 0.9543, 0.8851], ["O", 0.1267, 0.3304, 0.6677], ["O", 0.66, 0.8466, 0.9615], ["O", 0.3463, 0.6866, 0.9639], ["O", 0.3849, 0.9479, 0.8253], ["Be", 0.0976, 0.3388, 0.7818], ["O", 0.5099, 0.019, 0.885], ["O", 0.6961, 0.5199, 0.7165], ["Be", 0.0074, 0.6721, 0.6802], ["Be", 0.2153, 0.8223, 0.8352], ["O", 0.8837, 0.5209, 0.7607], ["O", 0.9794, 0.9708, 0.6678], ["O", 0.1351, 0.9043, 0.8177], ["Be", 0.1297, 0.9751, 0.681], ["Be", 0.9212, 0.388, 0.8949], ["O", 0.7344, 0.2181, 0.7181], ["O", 0.6433, 0.8965, 0.8606], ["O", 0.1735, 0.3357, 0.9633], ["O", 0.9044, 0.6499, 0.8345], ["O", 0.1345, 0.8293, 0.6665], ["O", 0.7475, 0.0327, 0.9152], ["O", 0.4943, 0.9737, 0.96], ["Be", 0.5037, 0.9615, 0.8011], ["Be", 0.1195, 0.2787, 0.7033], ["O", 0.9251, 0.9579, 0.846], ["O", 0.6138, 0.4491, 0.819], ["O", 0.4921, 0.7859, 0.9088], ["O", 0.2284, 0.4654, 0.7619], ["O", 0.4874, 0.4781, 0.9617], ["Be", 0.4563, 0.0124, 0.6985], ["O", 0.852, 0.1698, 0.8422], ["O", 0.7819, 0.7617, 0.8036], ["O", 0.6658, 0.3635, 0.9618], ["Be", 0.7824, 0.1182, 0.782], ["O", 0.0, 0.7249, 0.915], ["O", 0.2356, 0.9904, 0.9215], ["O", 0.5119, 0.4772, 0.6694], ["O", 0.7585, 0.2894, 0.9068], ["O", 0.1562, 0.6541, 0.8219], ["Be", 0.7361, 0.2225, 0.8288], ["O", 0.5931, 0.2134, 0.8489], ["Be", 0.0832, 0.2408, 0.9026], ["O", 0.3329, 0.6862, 0.6669], ["O", 0.8274, 0.6413, 0.667], ["Be", 0.0336, 0.3516, 0.9506], ["Be", 0.0042, 0.3799, 0.6788], ["Be", 0.7781, 0.5097, 0.8206], ["Be", 0.4965, 0.8267, 0.9468], ["Be", 0.0849, 0.6711, 0.8923], ["O", 0.7762, 0.7957, 0.7142], ["Ge", 0.5082, 0.5065, 0.8388], ["O", 0.4453, 0.8329, 0.7791], ["O", 0.847, 0.2259, 0.6658], ["Ge", 0.9461, 0.8295, 0.8218], ["O", 0.1084, 0.2394, 0.866], ["O", 0.8678, 0.2102, 0.9622], ["O", 0.3357, 0.1885, 0.9622], ["Be", 0.6023, 0.9477, 0.8931], ["Be", 0.1565, 0.5084, 0.7374], ["O", 0.1596, 0.7894, 0.9644], ["O", 0.4018, 0.331, 0.8527], ["O", 0.4152, 0.8642, 0.7147], ["Ge", 0.2567, 0.5683, 0.8291], ["O", 0.4561, 0.1418, 0.7148], ["Be", 0.2676, 0.2505, 0.874], ["Be", 0.6597, 0.3467, 0.9242], ["Be", 0.0187, 0.2668, 0.8422], ["O", 0.4635, 0.6279, 0.7104], ["O", 0.349, 0.64, 0.8642], ["O", 0.1239, 0.2098, 0.7718], ["O", 0.425, 0.4016, 0.7679], ["O", 0.2891, 0.133, 0.6676], ["Be", 0.7245, 0.8157, 0.7784], ["Be", 0.8169, 0.195, 0.926], ["Be", 0.1441, 0.9461, 0.7449], ["O", 0.8056, 0.9916, 0.7721], ["O", 0.4042, 0.1808, 0.8018], ["Be", 0.5323, 0.743, 0.8726], ["O", 0.6827, 0.8611, 0.667], ["O", 0.9974, 0.3152, 0.9146], ["O", 0.0475, 0.5013, 0.9639], ["O", 0.0063, 0.5227, 0.6658], ["Be", 0.8248, 0.6809, 0.7089], ["O", 0.5407, 0.0459, 0.6678], ["Be", 0.0429, 0.0589, 0.8691], ["Be", 0.3306, 0.6999, 0.897], ["Be", 0.648, 0.505, 0.9519], ["O", 0.9088, 0.2775, 0.77], ["Be", 0.4227, 0.7337, 0.6953], ["O", 0.2, 0.0754, 0.8734], ["Be", 0.1262, 0.8351, 0.934], ["Be", 0.4942, 0.2666, 0.8308], ["O", 0.5052, 0.2273, 0.9134], ["O", 0.8027, 0.6482, 0.9633], ["Be", 0.6656, 0.4764, 0.6819], ["O", 0.1894, 0.8124, 0.8705], ["O", 0.4203, 0.5718, 0.8132], ["O", 0.6209, 0.3169, 0.7603], ["O", 0.1185, 0.3893, 0.8187]]}, "structure_after_r2scan": {"lattice_angstrom": [[9.228, 5.328, 0.0], [-9.228, 5.328, 0.0], [0.0, 0.0, 43.523]], "sites_fractional": [["Si", 0.0008, 0.5065, 0.6276], ["Si", 0.1634, 0.8332, 0.6287], ["Si", 0.9932, 0.996, 0.6295], ["Si", 0.1605, 0.3326, 0.6303], ["Si", 0.334, 0.6709, 0.6305], ["Si", 0.3263, 0.1618, 0.6307], ["Si", 0.4989, 0.4961, 0.6313], ["Si", 0.6669, 0.839, 0.6304], ["Si", 0.5061, 0.0064, 0.6304], ["Si", 0.6662, 0.3333, 0.6288], ["Si", 0.8301, 0.6642, 0.6291], ["Si", 0.8366, 0.1776, 0.6288], ["C", 0.1682, 0.6702, 0.6146], ["C", 0.3339, 0.9998, 0.6162], ["C", 0.1621, 0.1658, 0.6162], ["C", 0.3326, 0.4994, 0.6174], ["C", 0.5006, 0.8369, 0.6158], ["C", 0.4962, 0.3299, 0.6161], ["C", 0.6638, 0.6669, 0.6165], ["C", 0.8335, 0.0058, 0.6156], ["C", 0.6678, 0.1696, 0.6143], ["C", 0.8312, 0.5002, 0.6142], ["C", 0.9961, 0.8322, 0.6144], ["C", 0.002, 0.3396, 0.6139], ["Si", 0.1673, 0.6675, 0.5716], ["Si", 0.3337, 0.9997, 0.5723], ["Si", 0.1656, 0.1665, 0.5723], ["Si", 0.3334, 0.4997, 0.5728], ["Si", 0.5001, 0.8342, 0.5723], ["Si", 0.4989, 0.3323, 0.5722], ["Si", 0.6658, 0.6664, 0.5725], ["Si", 0.8335, 0.0013, 0.572], ["Si", 0.6668, 0.167, 0.5715], ["Si", 0.8328, 0.4998, 0.5713], ["Si", 0.9989, 0.8328, 0.5715], ["Si", 0.0004, 0.3343, 0.5713], ["C", 0.1667, 0.5, 0.5575], ["C", 0.3333, 0.8333, 0.5575], ["C", 0.1667, 1.0, 0.5575], ["C", 0.3333, 0.3333, 0.5575], ["C", 0.5, 0.6667, 0.5575], ["C", 0.5, 0.1667, 0.5575], ["C", 0.6667, 0.5, 0.5575], ["C", 0.8333, 0.8333, 0.5575], ["C", 0.6667, 1.0, 0.5575], ["C", 0.8333, 0.3333, 0.5575], ["C", 0.0, 0.6667, 0.5575], ["C", 0.0, 0.1667, 0.5575], ["Si", 0.1667, 0.5, 0.5139], ["Si", 0.3333, 0.8333, 0.5139], ["Si", 0.1667, 1.0, 0.5139], ["Si", 0.3333, 0.3333, 0.5139], ["Si", 0.5, 0.6667, 0.5139], ["Si", 0.5, 0.1667, 0.5139], ["Si", 0.6667, 0.5, 0.5139], ["Si", 0.8333, 0.8333, 0.5139], ["Si", 0.6667, 1.0, 0.5139], ["Si", 0.8333, 0.3333, 0.5139], ["Si", 0.0, 0.6667, 0.5139], ["Si", 0.0, 0.1667, 0.5139], ["C", 0.1667, 0.6667, 0.4995], ["C", 0.3333, 0.0, 0.4995], ["C", 0.1667, 0.1667, 0.4995], ["C", 0.3333, 0.5, 0.4995], ["C", 0.5, 0.8333, 0.4995], ["C", 0.5, 0.3333, 0.4995], ["C", 0.6667, 0.6667, 0.4995], ["C", 0.8333, 0.0, 0.4995], ["C", 0.6667, 0.1667, 0.4995], ["C", 0.8333, 0.5, 0.4995], ["C", 0.0, 0.8333, 0.4995], ["C", 0.0, 0.3333, 0.4995], ["Si", 0.1667, 0.6667, 0.4561], ["Si", 0.3333, 0.0, 0.4561], ["Si", 0.1667, 0.1667, 0.4561], ["Si", 0.3333, 0.5, 0.4561], ["Si", 0.5, 0.8333, 0.4561], ["Si", 0.5, 0.3333, 0.4561], ["Si", 0.6667, 0.6667, 0.4561], ["Si", 0.8333, 0.0, 0.4561], ["Si", 0.6667, 0.1667, 0.4561], ["Si", 0.8333, 0.5, 0.4561], ["Si", 0.0, 0.8333, 0.4561], ["Si", 0.0, 0.3333, 0.4561], ["C", 1.0, 0.5, 0.4418], ["C", 0.1667, 0.8333, 0.4418], ["C", 0.0, 0.0, 0.4418], ["C", 0.1667, 0.3333, 0.4418], ["C", 0.3333, 0.6667, 0.4418], ["C", 0.3333, 0.1667, 0.4418], ["C", 0.5, 0.5, 0.4418], ["C", 0.6667, 0.8333, 0.4418], ["C", 0.5, 1.0, 0.4418], ["C", 0.6667, 0.3333, 0.4418], ["C", 0.8333, 0.6667, 0.4418], ["C", 0.8333, 0.1667, 0.4418], ["Si", 1.0, 0.5, 0.3982], ["Si", 0.1667, 0.8333, 0.3982], ["Si", 0.0, 0.0, 0.3982], ["Si", 0.1667, 0.3333, 0.3982], ["Si", 0.3333, 0.6667, 0.3982], ["Si", 0.3333, 0.1667, 0.3982], ["Si", 0.5, 0.5, 0.3982], ["Si", 0.6667, 0.8333, 0.3982], ["Si", 0.5, 1.0, 0.3982], ["Si", 0.6667, 0.3333, 0.3982], ["Si", 0.8333, 0.6667, 0.3982], ["Si", 0.8333, 0.1667, 0.3982], ["C", 0.1667, 0.6667, 0.3838], ["C", 0.3333, 0.0, 0.3838], ["C", 0.1667, 0.1667, 0.3838], ["C", 0.3333, 0.5, 0.3838], ["C", 0.5, 0.8333, 0.3838], ["C", 0.5, 0.3333, 0.3838], ["C", 0.6667, 0.6667, 0.3838], ["C", 0.8333, 0.0, 0.3838], ["C", 0.6667, 0.1667, 0.3838], ["C", 0.8333, 0.5, 0.3838], ["C", 0.0, 0.8333, 0.3838], ["C", 0.0, 0.3333, 0.3838], ["H", 0.1667, 0.6667, 0.3592], ["H", 0.3333, 0.0, 0.3592], ["H", 0.1667, 0.1667, 0.3592], ["H", 0.3333, 0.5, 0.3592], ["H", 0.5, 0.8333, 0.3592], ["H", 0.5, 0.3333, 0.3592], ["H", 0.6667, 0.6667, 0.3592], ["H", 0.8333, 0.0, 0.3592], ["H", 0.6667, 0.1667, 0.3592], ["H", 0.8333, 0.5, 0.3592], ["H", 0.0, 0.8333, 0.3592], ["H", 0.0, 0.3333, 0.3592], ["Si", 0.0084, 0.4988, 0.0009], ["Si", 0.1662, 0.8248, 0.001], ["Si", 0.9928, 0.9935, 0.9994], ["Si", 0.1681, 0.3308, 0.0015], ["Si", 0.3384, 0.6679, 0.0016], ["Si", 0.3337, 0.1655, 0.0002], ["Si", 0.4964, 0.4951, 0.9999], ["Si", 0.6668, 0.8338, 0.9997], ["Si", 0.4993, 0.994, 0.9972], ["Si", 0.6671, 0.3341, 0.9991], ["Si", 0.8313, 0.6624, 0.0003], ["Si", 0.8367, 0.1709, 0.9995], ["C", 0.1702, 0.6643, 0.0163], ["C", 0.3336, 0.9975, 0.0128], ["C", 0.1641, 0.161, 0.0138], ["C", 0.3339, 0.4983, 0.0147], ["C", 0.503, 0.8337, 0.0151], ["C", 0.5003, 0.3315, 0.0149], ["C", 0.6649, 0.6648, 0.0139], ["C", 0.8322, 0.0009, 0.014], ["C", 0.6657, 0.1653, 0.0121], ["C", 0.8373, 0.4981, 0.0138], ["C", 0.9995, 0.8302, 0.0136], ["C", 0.0021, 0.3311, 0.0156], ["Si", 0.1672, 0.666, 0.0586], ["Si", 0.3338, 0.9997, 0.0571], ["Si", 0.1657, 0.1651, 0.0576], ["Si", 0.3337, 0.4999, 0.0581], ["Si", 0.5008, 0.8338, 0.0579], ["Si", 0.5002, 0.333, 0.0579], ["Si", 0.6657, 0.6662, 0.0575], ["Si", 0.8329, 0.0004, 0.0576], ["Si", 0.6661, 0.1661, 0.0568], ["Si", 0.8342, 0.4995, 0.0575], ["Si", 0.9998, 0.8328, 0.0575], ["Si", 0.0002, 0.3328, 0.0583], ["C", 0.1667, 0.5, 0.0722], ["C", 0.3333, 0.8333, 0.0722], ["C", 0.1667, 1.0, 0.0722], ["C", 0.3333, 0.3333, 0.0722], ["C", 0.5, 0.6667, 0.0722], ["C", 0.5, 0.1667, 0.0722], ["C", 0.6667, 0.5, 0.0722], ["C", 0.8333, 0.8333, 0.0722], ["C", 0.6667, 1.0, 0.0722], ["C", 0.8333, 0.3333, 0.0722], ["C", 0.0, 0.6667, 0.0722], ["C", 0.0, 0.1667, 0.0722], ["Si", 0.1667, 0.5, 0.1157], ["Si", 0.3333, 0.8333, 0.1157], ["Si", 0.1667, 1.0, 0.1157], ["Si", 0.3333, 0.3333, 0.1157], ["Si", 0.5, 0.6667, 0.1157], ["Si", 0.5, 0.1667, 0.1157], ["Si", 0.6667, 0.5, 0.1157], ["Si", 0.8333, 0.8333, 0.1157], ["Si", 0.6667, 1.0, 0.1157], ["Si", 0.8333, 0.3333, 0.1157], ["Si", 0.0, 0.6667, 0.1157], ["Si", 0.0, 0.1667, 0.1157], ["C", 0.1667, 0.6667, 0.1302], ["C", 0.3333, 0.0, 0.1302], ["C", 0.1667, 0.1667, 0.1302], ["C", 0.3333, 0.5, 0.1302], ["C", 0.5, 0.8333, 0.1302], ["C", 0.5, 0.3333, 0.1302], ["C", 0.6667, 0.6667, 0.1302], ["C", 0.8333, 0.0, 0.1302], ["C", 0.6667, 0.1667, 0.1302], ["C", 0.8333, 0.5, 0.1302], ["C", 0.0, 0.8333, 0.1302], ["C", 0.0, 0.3333, 0.1302], ["Si", 0.1667, 0.6667, 0.1736], ["Si", 0.3333, 0.0, 0.1736], ["Si", 0.1667, 0.1667, 0.1736], ["Si", 0.3333, 0.5, 0.1736], ["Si", 0.5, 0.8333, 0.1736], ["Si", 0.5, 0.3333, 0.1736], ["Si", 0.6667, 0.6667, 0.1736], ["Si", 0.8333, 0.0, 0.1736], ["Si", 0.6667, 0.1667, 0.1736], ["Si", 0.8333, 0.5, 0.1736], ["Si", 0.0, 0.8333, 0.1736], ["Si", 0.0, 0.3333, 0.1736], ["C", 1.0, 0.5, 0.1879], ["C", 0.1667, 0.8333, 0.1879], ["C", 0.0, 0.0, 0.1879], ["C", 0.1667, 0.3333, 0.1879], ["C", 0.3333, 0.6667, 0.1879], ["C", 0.3333, 0.1667, 0.1879], ["C", 0.5, 0.5, 0.1879], ["C", 0.6667, 0.8333, 0.1879], ["C", 0.5, 1.0, 0.1879], ["C", 0.6667, 0.3333, 0.1879], ["C", 0.8333, 0.6667, 0.1879], ["C", 0.8333, 0.1667, 0.1879], ["Si", 1.0, 0.5, 0.2314], ["Si", 0.1667, 0.8333, 0.2314], ["Si", 0.0, 0.0, 0.2314], ["Si", 0.1667, 0.3333, 0.2314], ["Si", 0.3333, 0.6667, 0.2314], ["Si", 0.3333, 0.1667, 0.2314], ["Si", 0.5, 0.5, 0.2314], ["Si", 0.6667, 0.8333, 0.2314], ["Si", 0.5, 1.0, 0.2314], ["Si", 0.6667, 0.3333, 0.2314], ["Si", 0.8333, 0.6667, 0.2314], ["Si", 0.8333, 0.1667, 0.2314], ["C", 0.1667, 0.6667, 0.2459], ["C", 0.3333, 0.0, 0.2459], ["C", 0.1667, 0.1667, 0.2459], ["C", 0.3333, 0.5, 0.2459], ["C", 0.5, 0.8333, 0.2459], ["C", 0.5, 0.3333, 0.2459], ["C", 0.6667, 0.6667, 0.2459], ["C", 0.8333, 0.0, 0.2459], ["C", 0.6667, 0.1667, 0.2459], ["C", 0.8333, 0.5, 0.2459], ["C", 0.0, 0.8333, 0.2459], ["C", 0.0, 0.3333, 0.2459], ["H", 0.1667, 0.6667, 0.2705], ["H", 0.3333, 0.0, 0.2705], ["H", 0.1667, 0.1667, 0.2705], ["H", 0.3333, 0.5, 0.2705], ["H", 0.5, 0.8333, 0.2705], ["H", 0.5, 0.3333, 0.2705], ["H", 0.6667, 0.6667, 0.2705], ["H", 0.8333, 0.0, 0.2705], ["H", 0.6667, 0.1667, 0.2705], ["H", 0.8333, 0.5, 0.2705], ["H", 0.0, 0.8333, 0.2705], ["H", 0.0, 0.3333, 0.2705], ["O", 0.6573, 0.088, 0.8013], ["O", 0.781, 0.7677, 0.9136], ["O", 0.1745, 0.018, 0.7146], ["Be", 0.8658, 0.3862, 0.7811], ["Be", 0.6007, 0.2118, 0.7326], ["O", 0.1983, 0.6505, 0.9151], ["Be", 0.3232, 0.1486, 0.7037], ["O", 0.284, 0.3225, 0.7144], ["O", 0.0381, 0.3882, 0.7148], ["Be", 0.8945, 0.2463, 0.7293], ["Ge", 0.3309, 0.8154, 0.7513], ["O", 0.6712, 0.3361, 0.6672], ["O", 0.2692, 0.9325, 0.764], ["O", 0.8377, 0.3919, 0.8166], ["O", 0.0026, 0.0476, 0.9073], ["O", 0.168, 0.6517, 0.7432], ["O", 0.0105, 0.9078, 0.7617], ["Be", 0.0078, 0.6245, 0.7406], ["Be", 0.3899, 0.1143, 0.9355], ["Be", 0.1887, 0.6472, 0.9503], ["Be", 0.6212, 0.6972, 0.7271], ["Be", 0.4819, 0.293, 0.7767], ["O", 0.981, 0.6949, 0.7138], ["O", 0.2503, 0.2625, 0.913], ["O", 0.603, 0.6873, 0.7622], ["Ge", 0.9839, 0.0499, 0.7526], ["Be", 0.7303, 0.4572, 0.7453], ["O", 0.5883, 0.619, 0.8698], ["Be", 0.1688, 0.0838, 0.912], ["Be", 0.9928, 0.5537, 0.8396], ["Be", 0.3115, 0.3179, 0.9473], ["Be", 0.5897, 0.1799, 0.8893], ["O", 0.6947, 0.5092, 0.916], ["Be", 0.2944, 0.0067, 0.8001], ["O", 0.9639, 0.9695, 0.9619], ["Be", 0.4139, 0.4695, 0.6986], ["Be", 0.8189, 0.889, 0.685], ["Be", 0.2729, 0.3387, 0.7525], ["Be", 0.4926, 0.0332, 0.8514], ["Be", 0.796, 0.9916, 0.8485], ["Be", 0.4729, 0.5527, 0.7756], ["O", 0.9682, 0.1362, 0.7193], ["Ge", 0.831, 0.9321, 0.9322], ["Be", 0.6739, 0.6226, 0.8984], ["Be", 0.7047, 0.2074, 0.6817], ["Be", 0.8503, 0.6683, 0.928], ["O", 0.995, 0.5076, 0.8732], ["Be", 0.2308, 0.9471, 0.8854], ["O", 0.1268, 0.3283, 0.6676], ["O", 0.6603, 0.8445, 0.9614], ["O", 0.3471, 0.6843, 0.9639], ["O", 0.3879, 0.9388, 0.8253], ["Be", 0.0958, 0.3285, 0.782], ["O", 0.511, 0.0117, 0.8851], ["O", 0.6958, 0.5167, 0.7165], ["Be", 0.0102, 0.6689, 0.68], ["Be", 0.2183, 0.8151, 0.8353], ["O", 0.8838, 0.5121, 0.7603], ["O", 0.9801, 0.9686, 0.6677], ["O", 0.1373, 0.8952, 0.8176], ["Be", 0.129, 0.9708, 0.6807], ["Be", 0.9224, 0.3811, 0.8952], ["O", 0.7333, 0.2099, 0.7181], ["O", 0.6436, 0.8883, 0.8605], ["O", 0.1735, 0.3311, 0.9633], ["O", 0.9064, 0.6412, 0.8349], ["O", 0.1354, 0.8266, 0.6664], ["O", 0.7489, 0.0264, 0.915], ["O", 0.4925, 0.9726, 0.9599], ["Be", 0.5059, 0.9501, 0.8012], ["Be", 0.1214, 0.273, 0.7025], ["O", 0.9268, 0.9497, 0.8468], ["O", 0.6153, 0.4423, 0.8194], ["O", 0.4922, 0.7792, 0.9088], ["O", 0.2206, 0.4552, 0.7622], ["O", 0.4884, 0.4747, 0.9617], ["Be", 0.4597, 0.0048, 0.6984], ["O", 0.853, 0.1613, 0.8424], ["O", 0.7863, 0.7561, 0.8041], ["O", 0.6649, 0.3583, 0.9619], ["Be", 0.7845, 0.1086, 0.7816], ["O", 0.0002, 0.7188, 0.9149], ["O", 0.2369, 0.9835, 0.9218], ["O", 0.511, 0.4743, 0.6694], ["O", 0.7591, 0.2827, 0.907], ["O", 0.1583, 0.6463, 0.8221], ["Be", 0.7376, 0.2141, 0.8285], ["O", 0.5935, 0.2048, 0.8487], ["Be", 0.0835, 0.233, 0.9029], ["O", 0.3351, 0.6811, 0.6671], ["O", 0.827, 0.6393, 0.6671], ["Be", 0.0335, 0.3461, 0.9508], ["Be", 0.0037, 0.3769, 0.6786], ["Be", 0.7793, 0.501, 0.8209], ["Be", 0.4957, 0.8237, 0.9471], ["Be", 0.0863, 0.6642, 0.8926], ["O", 0.7806, 0.7933, 0.7139], ["Ge", 0.5095, 0.4987, 0.8393], ["O", 0.4466, 0.8215, 0.7791], ["O", 0.8474, 0.2238, 0.6657], ["Ge", 0.949, 0.8217, 0.8226], ["O", 0.1093, 0.2313, 0.8663], ["O", 0.8678, 0.2053, 0.9622], ["O", 0.3358, 0.1829, 0.9623], ["Be", 0.6033, 0.9403, 0.8931], ["Be", 0.1517, 0.4998, 0.7376], ["O", 0.158, 0.7842, 0.9645], ["O", 0.4031, 0.3232, 0.8531], ["O", 0.4195, 0.8584, 0.7149], ["Ge", 0.2584, 0.5593, 0.8289], ["O", 0.4566, 0.1326, 0.7149], ["Be", 0.2691, 0.2426, 0.8742], ["Be", 0.6592, 0.3394, 0.9247], ["Be", 0.0195, 0.2585, 0.8426], ["O", 0.4676, 0.6247, 0.7111], ["O", 0.3498, 0.6305, 0.8643], ["O", 0.1255, 0.2013, 0.7719], ["O", 0.425, 0.3952, 0.7677], ["O", 0.2902, 0.1302, 0.6675], ["Be", 0.7345, 0.8111, 0.7781], ["Be", 0.8168, 0.1877, 0.9263], ["Be", 0.1466, 0.9376, 0.7446], ["O", 0.8103, 0.9845, 0.7715], ["O", 0.4039, 0.1735, 0.8018], ["Be", 0.5336, 0.7352, 0.8726], ["O", 0.6822, 0.8575, 0.6672], ["O", 0.9985, 0.3086, 0.9146], ["O", 0.0476, 0.4965, 0.9638], ["O", 0.007, 0.5205, 0.6658], ["Be", 0.8268, 0.6768, 0.7077], ["O", 0.541, 0.0417, 0.6676], ["Be", 0.0445, 0.0514, 0.8696], ["Be", 0.3311, 0.6909, 0.897], ["Be", 0.6477, 0.4998, 0.952], ["O", 0.908, 0.2683, 0.7699], ["Be", 0.4264, 0.7289, 0.6954], ["O", 0.2015, 0.0673, 0.8737], ["Be", 0.1249, 0.8296, 0.9343], ["Be", 0.4951, 0.2586, 0.8308], ["O", 0.5057, 0.2189, 0.9136], ["O", 0.8022, 0.6432, 0.9633], ["Be", 0.6637, 0.4723, 0.6818], ["O", 0.1921, 0.8052, 0.8707], ["O", 0.4232, 0.5638, 0.8132], ["O", 0.62, 0.3105, 0.76], ["O", 0.118, 0.3803, 0.819]]}, "definitions": "The barrier for holes is the channel's valence edge less the insulator's, and that for electrons is the insulator's conduction edge less the channel's. By our own rule, the glass's valence edge passes over one filled level for every 20 anions, which in oxides usually puts it 0.2 to 0.7 eV under the highest, and with nitrogen can put it further. Its conduction edge passes over up to as many empty levels that are spread over fewer than ten atoms.", "run_times": ["r²SCAN and HSE06 on the channel's crystal (8 atoms): 8 s on 16 vCPUs (Intel Xeon).", "melt, quench and vibrations of the glass with PET-MAD, 6 runs (145 atoms): 3,187 to 4,800 s each on 4 vCPUs (AMD EPYC).", "r²SCAN relaxation of the glass in the DFT code, 6 runs (145 atoms): 124 to 585 s each on 16 vCPUs (AMD EPYC, Intel Xeon).", "levels of the glass in the DFT code, once with HSE06 and twice with dielectric-dependent PBE0, 6 runs (145 atoms): 192 to 377 s each on 16 vCPUs (AMD EPYC, Intel Xeon).", "melt and quench of the insulator on the channel with PET-MAD, 10 runs (314 atoms): 1,521 to 2,587 s each on 16 vCPUs (AMD EPYC).", "r²SCAN relaxation of the stack in the DFT code, 10 runs (410 atoms): 165 to 643 s each on 16 vCPUs (AMD EPYC, Intel Xeon)."]}